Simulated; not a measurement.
{"series": "Loss of GeH3 from M(GeH3)(NMe2)3 as a radical, in the gas", "what_changes": "the central atom, M", "about": "These values are gathered from the members' own records, and the series may have further members that aren't given here. A pair of members is compared in the methods that have both. The methods disagree on it if two put it in opposite orders, each by more than any stated margin, and it's otherwise too close to tell if one is within that margin. Signs are counted likewise. A percentage is null where the mean size is within the margin. Agreement between methods doesn't show that they're right.", "quantities": [{"quantity": "the reaction's enthalpy at 298 K, in kJ/mol", "methods_and_checks": [{"for": ["Ti(GeH3)(NMe2)3", "Zr(GeH3)(NMe2)3", "Hf(GeH3)(NMe2)3"], "about": "Single points, in Gaussian bases, on PBE0-D3(BJ) structures, with shared vibrational and spin–orbit terms. CCSD(T) is in a triple-zeta basis, with MP2's correction to quadruple zeta. A member may never have been made. The check that follows covers only the members that are marked as within it. On 30 measured transition metals' bond enthalpies (nearly all to F, Cl or methyl, and none of them to Zr or Hf), ωB97M-V is off by a mean of 18 kJ/mol (4.8%), and passes the marks that were set beforehand."}, {"for": ["Si(GeH3)(NMe2)3"], "about": "Single points, in Gaussian bases, on PBE0-D3(BJ) structures, with shared vibrational and spin–orbit terms. CCSD(T) is in a triple-zeta basis, with MP2's correction to quadruple zeta. A member may never have been made. The check that follows covers only the members that are marked as within it. On 36 measured main-group bond enthalpies (nearly all to H, halogens or alkyls, and none of them to Ga or In), ωB97M-V is off by a mean of 10 kJ/mol (3.1%), and passes the marks that were set beforehand."}], "members": [{"member": "Ti(GeH3)(NMe2)3", "note": "ωB97M-V's reaction energy is 34 kJ/mol below CCSD(T)'s 271 (both electronic), so the main value is unsure.", "ωB97M-V": 228.5, "PBE0-D3(BJ)": 238.0, "r²SCAN-D4": 247.2, "ωB97M(2)": 257.8, "CCSD(T)": 262.8}, {"member": "Zr(GeH3)(NMe2)3", "ωB97M-V": 281.2, "PBE0-D3(BJ)": 276.3, "r²SCAN-D4": 269.1, "ωB97M(2)": 286.4, "CCSD(T)": 288.7}, {"member": "Hf(GeH3)(NMe2)3", "ωB97M-V": 302.2, "PBE0-D3(BJ)": 294.9, "r²SCAN-D4": 286.5, "ωB97M(2)": 307.9, "CCSD(T)": 307.8}, {"member": "Si(GeH3)(NMe2)3", "note": "It's within the check.", "ωB97M-V": 315.0, "PBE0-D3(BJ)": 303.5, "r²SCAN-D4": 287.8, "ωB97M(2)": 316.5, "CCSD(T)": 315.9}], "agreement": {"margin": 4.0, "all methods": {"on_each_member's_sign": {"agree": 4, "disagree": 0}, "on_each_pair's_order": {"agree": 5, "disagree": 0, "too_close_to_tell": 1}}, "PBE0-D3(BJ) against ωB97M-V": {"on_each_member's_sign": {"agree": 4, "disagree": 0}, "on_each_pair's_order": {"agree": 6, "disagree": 0}, "mean_difference": -3.55, "mean_absolute_difference_as_percent_of_the_mean_size": 2.9, "mean_absolute_difference_in_changes_between_members_as_percent_of_their_mean_size": 23.3}, "r²SCAN-D4 against ωB97M-V": {"on_each_member's_sign": {"agree": 4, "disagree": 0}, "on_each_pair's_order": {"agree": 5, "disagree": 0, "too_close_to_tell": 1}, "mean_difference": -9.07, "mean_absolute_difference_as_percent_of_the_mean_size": 6.5, "mean_absolute_difference_in_changes_between_members_as_percent_of_their_mean_size": 50.4}, "ωB97M(2) against ωB97M-V": {"on_each_member's_sign": {"agree": 4, "disagree": 0}, "on_each_pair's_order": {"agree": 6, "disagree": 0}, "mean_difference": 10.4, "mean_absolute_difference_as_percent_of_the_mean_size": 3.7, "mean_absolute_difference_in_changes_between_members_as_percent_of_their_mean_size": 29.9}, "CCSD(T) against ωB97M-V": {"on_each_member's_sign": {"agree": 4, "disagree": 0}, "on_each_pair's_order": {"agree": 6, "disagree": 0}, "mean_difference": 12.1, "mean_absolute_difference_as_percent_of_the_mean_size": 4.3, "mean_absolute_difference_in_changes_between_members_as_percent_of_their_mean_size": 36.4}}}, {"quantity": "the length of the bond that breaks, in Å", "methods_and_checks": ["Relaxed in PBE0-D3(BJ), in the DFT code. On 33 measured gas-phase bond lengths, PBE0-D3(BJ) is off by a mean of 0.009 Å (0.5%), and passes the marks that were set beforehand."], "members": [{"member": "Ti(GeH3)(NMe2)3", "PBE0-D3(BJ)": 2.624}, {"member": "Zr(GeH3)(NMe2)3", "PBE0-D3(BJ)": 2.786}, {"member": "Hf(GeH3)(NMe2)3", "PBE0-D3(BJ)": 2.76}, {"member": "Si(GeH3)(NMe2)3", "PBE0-D3(BJ)": 2.39}]}]}